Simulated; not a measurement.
{"formula": "In2GaI8", "space_group": "C2/m", "property": "refractive index and optical absorption", "method": {"name": "r²SCAN+rVV10 by independent particles, moved to HSE06's gap, without excitons, local fields, phonons or spin–orbit coupling", "program": "dft", "known_error": "We have no test on magnets, and in our tests on 54 other crystals with direct gaps over 1.2 eV, it missed the refractive index measured below the gap by 3% on average."}, "notes": ["The onsets share the error of HSE06's gap. We have no test on such magnets, and in our tests on 44 magnetic insulators of 3d metals HSE06 missed the measured gap by 0.7 eV on average.", "The remaining notes are on the crystal's structure and ground state.", "r²SCAN+rVV10 can choose the wrong magnetic order, or give one to a crystal that really has none."], "caution": "Some of these results are doubtful; see the notes after them.", "structure": {"cell": {"a": 14.93, "b": 8.585, "c": 7.023, "beta": 91.06}, "sites": [["In", "4i", 0.1745, 0, 0.608], ["Ga", "2a", 0, 0, 0], ["I", "4i", 0.1767, 0, 0.2181], ["I", "4i", 0.3459, 0, 0.7317], ["I", "8j", 0.0773, 0.245, 0.7572]], "relaxed_in": "r²SCAN+rVV10", "starting_structure": "a calculated one from the Alexandria database"}, "values": {"refractive_index_at_long_wavelengths": 2.56, "electronic_permittivity": 6.57, "refractive_index_at_589_nm": 2.56, "refractive_index_at_589_nm_by_polarisation": {"along b": 2.37, "at 27° from c": 2.45, "at 26° from a": 2.84}, "birefringence_at_long_wavelengths": 0.368, "birefringence_at_589_nm": 0.464, "abbe_number": null, "onset_of_direct_absorption_at_1_per_μm_eV": 0.77, "onset_above_band_gap_eV": 0.15, "onset_of_direct_absorption_at_10_per_μm_eV": 0.77, "direct_absorption_at_589_nm_per_μm": 9.5, "efficiency_of_an_ideal_solar_cell_0.5_μm_thick_by_direct_absorption_percent": 8.3}, "ground_state": {"method": "r²SCAN+rVV10", "program": "dft", "energy_above_hull_meV_per_atom": 86, "magnetic_order": "antiferromagnetic"}, "notes_on_the_results": {"notes": ["Every transition is moved up by 0.39 eV, which makes the least direct gap 0.77 eV, as in HSE06. The band gap in HSE06 is 0.63 eV, and without phonons nothing is absorbed between the two.", "The transition across r²SCAN+rVV10's least direct gap is weak: its Kane energy 2|p|²/m is 0.16 eV, as a mean over polarisations. The first transition at that point whose mean Kane energy is 1 eV or more lies 2.59 eV higher. But absorption is strong just above that gap, so the transition across the least direct gap doesn't describe the edge.", "Up to 8 eV, the mean ε₂, smoothed by 0.1 eV, has peaks of 2.0 at 2.2 eV and 6.0 at 6.2 eV.", "Light of 589 nm lies above the direct gap, so the index there is the real part of a complex one, which we haven't tested and which can change fast with the wavelength. The mean index doesn't rise from 656 nm to 486, where it is 2.63 and 2.35, so it has no Abbe number.", "Sunlight (AM1.5G) offers 61.3 mA/cm² above the band gap of 0.63 eV, of which a film 500 nm thick on a mirror, with no reflection at its front, absorbs 26.7 by direct transitions. With only the radiative loss of a perfect absorber with that gap, a film's efficiency would be 8.3%. That is as uncertain as the absorption near the edge.", "The shift exceeds the gap that it corrects, so the strength of the absorption near the edge is uncertain. Where that absorption is strong, the index is uncertain too, even at long wavelengths. In a magnet one shift for all transitions is crude, and those within an ion's own shell, which colour many such crystals, are missing. Local fields would lower the index and the absorption most for light polarised perpendicular to its chains. If p, d or f levels of I form a band edge, spin–orbit coupling mixes them, which can brighten a weak or forbidden transition, though not one that parity forbids.", "The remaining notes are on the crystal's structure and ground state.", "The crystal's relaxation moved far from the starting structure.", "The ground state's band edges weren't searched for again with spin–orbit coupling, so its gap with that may be too wide.", "In r²SCAN+rVV10, a gap as narrow as this crystal's is often half the real one, or less."]}, "run_times": {"this_property": ["HSE06 single point with band energies, 2 runs (22 atoms, 12 k-points, bands at 5 k-points, spin-polarised): 93 s to 1.9 min each on 32 vCPUs (Intel Xeon).", "r²SCAN+rVV10 single point with independent-particle optics (22 atoms, 96 k-points, 48-point k-mesh for the optics, 324 bands, k·p interpolation between the k-points, spin-polarised): 7.0 min on 16 vCPUs (Intel Xeon).", "r²SCAN+rVV10 single point with independent-particle optics (22 atoms, 96 k-points, 1 k-point for the optics, 31 empty bands, spin-polarised): 3.2 min on 16 vCPUs (Intel Xeon).", "Together these used 4.6 vCPU-hours."]}}